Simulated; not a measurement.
{"series": "Ions by the loss of CH2tBu from Si(CH2tBu)X3, in the gas", "what_changes": "the ligand X", "about": "These values are gathered from the members' own records, and the series may have further members that aren't given here. A pair of members is compared in the methods that have both. The methods disagree on it if two put it in opposite orders, each by more than any stated margin, and it's otherwise too close to tell if one is within that margin. Signs are counted likewise. A percentage is null where the mean size is within the margin. Agreement between methods doesn't show that they're right.", "quantities": [{"quantity": "the threshold at 0 K of dissociative attachment, with the electron on what is lost, in eV", "methods_and_checks": ["A threshold is the least energy that an electron has to bring for the parts at rest, with no barrier or resonance calculated, and a negative one means that the step gives out energy. Single points in PySCF, in a triple-zeta basis with diffuse functions (quadruple zeta for CCSD(T)), on ωB97X-D3(BJ) structures, with a shared spin–orbit shift and, unless the value is vertical, zero-point energy. A member may never have been made. Each ion has the lowest form that any start reached. Other isomers weren't searched for, and may lie lower. Thresholds of attachment aren't checked against measurements."], "members": [{"member": "e⁻ + SiH3(CH2tBu) → SiH3 + CH2tBu⁻ (X = H)", "ωB97M-V": 3.56, "PBE0-D3(BJ)": 3.51, "r²SCAN-D4": 3.33, "B2GP-PLYP-D3(BJ)": 3.53, "CCSD(T)": 3.46}, {"member": "e⁻ + SiMe3(CH2tBu) → SiMe3 + CH2tBu⁻ (X = Me)", "ωB97M-V": 3.74, "PBE0-D3(BJ)": 3.62, "r²SCAN-D4": 3.45, "B2GP-PLYP-D3(BJ)": 3.66, "CCSD(T)": 3.64}, {"member": "e⁻ + Si(CH2tBu)F3 → SiF3 + CH2tBu⁻ (X = F)", "ωB97M-V": 4.2, "PBE0-D3(BJ)": 4.1, "r²SCAN-D4": 3.95, "B2GP-PLYP-D3(BJ)": 4.12, "CCSD(T)": 4.1}, {"member": "e⁻ + Si(CH2tBu)Cl3 → SiCl3 + CH2tBu⁻ (X = Cl)", "ωB97M-V": 3.82, "PBE0-D3(BJ)": 3.73, "r²SCAN-D4": 3.53, "B2GP-PLYP-D3(BJ)": 3.78, "CCSD(T)": 3.75}, {"member": "e⁻ + Si(CH2tBu)(OMe)3 → Si(OMe)3 + CH2tBu⁻ (X = OMe, methoxo)", "ωB97M-V": 4.01, "PBE0-D3(BJ)": 3.88, "r²SCAN-D4": 3.7, "B2GP-PLYP-D3(BJ)": 3.93}], "agreement": {"margin": 0.05, "all methods": {"on_each_member's_sign": {"agree": 5, "disagree": 0}, "on_each_pair's_order": {"agree": 10, "disagree": 0}}, "PBE0-D3(BJ) against ωB97M-V": {"on_each_member's_sign": {"agree": 5, "disagree": 0}, "on_each_pair's_order": {"agree": 10, "disagree": 0}, "mean_difference": -0.098, "mean_absolute_difference_as_percent_of_the_mean_size": 2.5, "mean_absolute_difference_in_changes_between_members_as_percent_of_their_mean_size": 12.3}, "r²SCAN-D4 against ωB97M-V": {"on_each_member's_sign": {"agree": 5, "disagree": 0}, "on_each_pair's_order": {"agree": 10, "disagree": 0}, "mean_difference": -0.274, "mean_absolute_difference_as_percent_of_the_mean_size": 7.1, "mean_absolute_difference_in_changes_between_members_as_percent_of_their_mean_size": 12.9}, "B2GP-PLYP-D3(BJ) against ωB97M-V": {"on_each_member's_sign": {"agree": 5, "disagree": 0}, "on_each_pair's_order": {"agree": 10, "disagree": 0}, "mean_difference": -0.062, "mean_absolute_difference_as_percent_of_the_mean_size": 1.6, "mean_absolute_difference_in_changes_between_members_as_percent_of_their_mean_size": 9.0}, "CCSD(T) against ωB97M-V": {"on_each_member's_sign": {"agree": 4, "disagree": 0}, "on_each_pair's_order": {"agree": 6, "disagree": 0}, "mean_difference": -0.0925, "mean_absolute_difference_as_percent_of_the_mean_size": 2.4, "mean_absolute_difference_in_changes_between_members_as_percent_of_their_mean_size": 4.5}}}, {"quantity": "the threshold at 0 K of dissociative ionisation, in eV", "methods_and_checks": ["A threshold is the least energy that an electron has to bring for the parts at rest, with no barrier or resonance calculated, and a negative one means that the step gives out energy. Single points in PySCF, in a triple-zeta basis with diffuse functions (quadruple zeta for CCSD(T)), on ωB97X-D3(BJ) structures, with a shared spin–orbit shift and, unless the value is vertical, zero-point energy. A member may never have been made. Each ion has the lowest form that any start reached. Other isomers weren't searched for, and may lie lower. The check that follows covers only the members that are marked as within it. On 16 measured thresholds of dissociative ionisation (of halomethanes, three hydrides and three carbonyls), ωB97M-V is off by a mean of 0.25 eV (2.1%), which passes the limit of 3% that was set beforehand, as do its trends."], "members": [{"member": "e⁻ + SiH3(CH2tBu) → SiH3⁺ + CH2tBu + 2 e⁻ (X = H)", "ωB97M-V": 11.65, "PBE0-D3(BJ)": 11.69, "r²SCAN-D4": 11.62, "B2GP-PLYP-D3(BJ)": 11.57, "CCSD(T)": 11.71}, {"member": "e⁻ + SiMe3(CH2tBu) → SiMe3⁺ + CH2tBu + 2 e⁻ (X = Me)", "ωB97M-V": 9.91, "PBE0-D3(BJ)": 9.82, "r²SCAN-D4": 9.7, "B2GP-PLYP-D3(BJ)": 9.85, "CCSD(T)": 10.05}, {"member": "e⁻ + Si(CH2tBu)F3 → SiF3⁺ + CH2tBu + 2 e⁻ (X = F)", "ωB97M-V": 13.32, "PBE0-D3(BJ)": 13.31, "r²SCAN-D4": 13.15, "B2GP-PLYP-D3(BJ)": 13.26, "CCSD(T)": 13.33}, {"member": "e⁻ + Si(CH2tBu)Cl3 → SiCl3⁺ + CH2tBu + 2 e⁻ (X = Cl)", "ωB97M-V": 11.7, "PBE0-D3(BJ)": 11.65, "r²SCAN-D4": 11.46, "B2GP-PLYP-D3(BJ)": 11.64, "CCSD(T)": 11.73}, {"member": "e⁻ + Si(CH2tBu)(OMe)3 → Si(OMe)3⁺ + CH2tBu + 2 e⁻ (X = OMe, methoxo)", "ωB97M-V": 10.08, "PBE0-D3(BJ)": 10.02, "r²SCAN-D4": 9.87, "B2GP-PLYP-D3(BJ)": 9.93}], "agreement": {"margin": 0.05, "all methods": {"on_each_member's_sign": {"agree": 5, "disagree": 0}, "on_each_pair's_order": {"agree": 9, "disagree": 1}}, "PBE0-D3(BJ) against ωB97M-V": {"on_each_member's_sign": {"agree": 5, "disagree": 0}, "on_each_pair's_order": {"agree": 9, "disagree": 0, "too_close_to_tell": 1}, "mean_difference": -0.034, "mean_absolute_difference_as_percent_of_the_mean_size": 0.4, "mean_absolute_difference_in_changes_between_members_as_percent_of_their_mean_size": 3.7}, "r²SCAN-D4 against ωB97M-V": {"on_each_member's_sign": {"agree": 5, "disagree": 0}, "on_each_pair's_order": {"agree": 9, "disagree": 0, "too_close_to_tell": 1}, "mean_difference": -0.172, "mean_absolute_difference_as_percent_of_the_mean_size": 1.5, "mean_absolute_difference_in_changes_between_members_as_percent_of_their_mean_size": 5.5}, "B2GP-PLYP-D3(BJ) against ωB97M-V": {"on_each_member's_sign": {"agree": 5, "disagree": 0}, "on_each_pair's_order": {"agree": 9, "disagree": 0, "too_close_to_tell": 1}, "mean_difference": -0.082, "mean_absolute_difference_as_percent_of_the_mean_size": 0.7, "mean_absolute_difference_in_changes_between_members_as_percent_of_their_mean_size": 2.4}, "CCSD(T) against ωB97M-V": {"on_each_member's_sign": {"agree": 4, "disagree": 0}, "on_each_pair's_order": {"agree": 5, "disagree": 0, "too_close_to_tell": 1}, "mean_difference": 0.06, "mean_absolute_difference_as_percent_of_the_mean_size": 0.5, "mean_absolute_difference_in_changes_between_members_as_percent_of_their_mean_size": 4.1}}}, {"quantity": "the threshold at 0 K of dissociative attachment, with the electron on what remains, in eV", "methods_and_checks": ["A threshold is the least energy that an electron has to bring for the parts at rest, with no barrier or resonance calculated, and a negative one means that the step gives out energy. Single points in PySCF, in a triple-zeta basis with diffuse functions (quadruple zeta for CCSD(T)), on ωB97X-D3(BJ) structures, with a shared spin–orbit shift and, unless the value is vertical, zero-point energy. A member may never have been made. Each ion has the lowest form that any start reached. Other isomers weren't searched for, and may lie lower. Thresholds of attachment aren't checked against measurements."], "members": [{"member": "e⁻ + SiH3(CH2tBu) → SiH3⁻ + CH2tBu (X = H)", "ωB97M-V": 2.23, "PBE0-D3(BJ)": 2.15, "r²SCAN-D4": 2.01, "B2GP-PLYP-D3(BJ)": 2.31, "CCSD(T)": 2.24}, {"member": "e⁻ + SiMe3(CH2tBu) → SiMe3⁻ + CH2tBu (X = Me)", "ωB97M-V": 2.94, "PBE0-D3(BJ)": 2.87, "r²SCAN-D4": 2.72, "B2GP-PLYP-D3(BJ)": 2.92, "CCSD(T)": 2.88}, {"member": "e⁻ + Si(CH2tBu)F3 → SiF3⁻ + CH2tBu (X = F)", "ωB97M-V": 1.77, "PBE0-D3(BJ)": 1.78, "r²SCAN-D4": 1.74, "B2GP-PLYP-D3(BJ)": 1.84, "CCSD(T)": 1.87}, {"member": "e⁻ + Si(CH2tBu)Cl3 → SiCl3⁻ + CH2tBu (X = Cl)", "ωB97M-V": 0.92, "PBE0-D3(BJ)": 0.9, "r²SCAN-D4": 0.8, "B2GP-PLYP-D3(BJ)": 0.96, "CCSD(T)": 0.99}, {"member": "e⁻ + Si(CH2tBu)(OMe)3 → Si(OMe)3⁻ + CH2tBu (X = OMe, methoxo)", "ωB97M-V": 2.6, "PBE0-D3(BJ)": 2.55, "r²SCAN-D4": 2.43, "B2GP-PLYP-D3(BJ)": 2.66}], "agreement": {"margin": 0.05, "all methods": {"on_each_member's_sign": {"agree": 5, "disagree": 0}, "on_each_pair's_order": {"agree": 10, "disagree": 0}}, "PBE0-D3(BJ) against ωB97M-V": {"on_each_member's_sign": {"agree": 5, "disagree": 0}, "on_each_pair's_order": {"agree": 10, "disagree": 0}, "mean_difference": -0.042, "mean_absolute_difference_as_percent_of_the_mean_size": 2.2, "mean_absolute_difference_in_changes_between_members_as_percent_of_their_mean_size": 4.7}, "r²SCAN-D4 against ωB97M-V": {"on_each_member's_sign": {"agree": 5, "disagree": 0}, "on_each_pair's_order": {"agree": 10, "disagree": 0}, "mean_difference": -0.152, "mean_absolute_difference_as_percent_of_the_mean_size": 7.3, "mean_absolute_difference_in_changes_between_members_as_percent_of_their_mean_size": 9.9}, "B2GP-PLYP-D3(BJ) against ωB97M-V": {"on_each_member's_sign": {"agree": 5, "disagree": 0}, "on_each_pair's_order": {"agree": 10, "disagree": 0}, "mean_difference": 0.046, "mean_absolute_difference_as_percent_of_the_mean_size": 2.6, "mean_absolute_difference_in_changes_between_members_as_percent_of_their_mean_size": 4.7}, "CCSD(T) against ωB97M-V": {"on_each_member's_sign": {"agree": 4, "disagree": 0}, "on_each_pair's_order": {"agree": 6, "disagree": 0}, "mean_difference": 0.03, "mean_absolute_difference_as_percent_of_the_mean_size": 3.1, "mean_absolute_difference_in_changes_between_members_as_percent_of_their_mean_size": 8.3}}}]}